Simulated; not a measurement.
{"formula": "Ba3InRuIrO9", "space_group": "P6_3mc", "property": "magnetic ground state among collinear orders", "method": {"name": "r²SCAN", "program": "dft", "known_error": "On insulators without a U in our tests, it told rightly whether a magnet has a net moment or is an antiferromagnet in 124 of 135, missed measured ordered moments by 0.4 μB on average, and gave an order to 9 of 22 that really have none. Its competing phases and elements may have used one too. Put on one zero, their energies agreed within 0.13 meV per atom in nine of ten, but about one magnetic run in fifty ended in another state."}, "notes": ["The moments are spins alone, and a site's is that within a sphere whose radius is about 0.4 of its atom's shortest bond. That holds only a third to three quarters of a 4d or 5d ion's spin.", "A label such as O1 counts that element's sites, in the structure's order.", "The values with spin–orbit coupling rest on a further run, with no atom moved and the spins started along c. All the others leave it out.", "The magnetic orders were compared without spin–orbit coupling, which is strong on Ru, and can change which is lowest."], "caution": "Some of these results are doubtful; see the notes after them.", "values": {"magnetic_order": "antiferromagnetic", "kind_of_order_is_decided_in_this_method": true, "net_moment_μB_per_formula_unit": 0.0, "site_moments_μB": {"Ru": [1.14, -1.14], "Ir": [0.14, -0.14], "O1": [0.13, -0.13], "O3": [0.07, -0.07]}, "with_spin_orbit": {"sizes_of_spin_moments_μB": {"Ru": 1.19}}, "without_it_on_the_same_k_points": {"sizes_of_spin_moments_μB": {"Ru": 1.14}}, "list_of_orders": [{"order": "the ground state's order (spins opposed in 2/3 of the Ru–Ru pairs at 5.83 Å and 1/3 at 7.93 Å)", "energy_meV_per_magnetic_atom": -15.5}, {"order": "spins opposed in 2/3 of the Ru–Ru pairs at 5.83 Å and half at 7.93 Å", "energy_meV_per_magnetic_atom": -15.1}, {"order": "spins opposed in 2/3 of the Ru–Ru pairs at 5.83 Å and 2/3 at 7.93 Å", "energy_meV_per_magnetic_atom": -15.0}, {"order": "parallel spins", "energy_meV_per_magnetic_atom": 0}]}, "structure": {"cell": {"a": 5.83, "c": 14.35}, "sites": [["Ba", "2a", 0, 0, 0], ["Ba", "2b", "1/3", "2/3", 0.1581], ["Ba", "2b", "1/3", "2/3", 0.8347], ["In", "2a", 0, 0, 0.2486], ["Ru", "2b", "1/3", "2/3", 0.4106], ["Ir", "2b", "1/3", "2/3", 0.5851], ["O", "6c", 0.1737, 0.8263, 0.3353], ["O", "6c", 0.1735, 0.8265, 0.6658], ["O", "6c", 0.4892, 0.5108, 0.4965]], "relaxed_in": "r²SCAN", "starting_structure": "a calculated one from the Materials Project"}, "ground_state": {"method": "r²SCAN", "program": "dft", "energy_above_hull_meV_per_atom": 10}, "notes_on_the_results": {"notes": ["By their coarse meshes of k-points, the list's energies can be several meV off.", "Spins are opposed in 2/3 of the Ru–Ru pairs at 5.83 Å and in 1/3 at 7.93 Å. The spins form (100) layers 1.7 to 3.4 Å apart, two up and two down.", "This is the lowest state found from seven collinear starts. The list's distances and energies, per Ru, are from rougher runs with fewer k-points, on the structure relaxed from parallel spins. With the full k-points, and relaxed only where that promised a gain, this state lies 15.4 meV per Ru below parallel spins. Relaxing this order promised next to no gain, so its structure is the one to which the parallel start relaxed. The list leaves out further states, from +1.1 up.", "The ground state's band edges weren't searched for again with spin–orbit coupling, so its gap with that may be too wide.", "Without a U, the gap in r²SCAN of a compound with moments on an open d shell can be several times too narrow."]}}